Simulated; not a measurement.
{"material": "amorphous Sb₃₄As₂₀Se₄₆", "family": "selector and phase-change alloys", "design": {"base": "Se", "second": "Sb", "second_percent": 34, "third": "As", "third_percent": 20, "fourth": null, "fourth_percent": 0}, "nominal_atomic_percent": {"As": 20.0, "Sb": 34.0, "Se": 46.0}, "method": "One cell of this glass, which learned potentials quenched from the melt and DFT then relaxed. One cell's values scatter about the glass's. The melts were cooled under a load, which was chosen to bring six trial glasses near their measured densities. So fast a quench leaves more disorder than a real glass has, and the composition may really crystallise or unmix. VASP then calculated the cells in r²SCAN+rVV10 at one k-point, without spin. A learned potential proposes how the ions follow a strain or a field, and directions in which it slides are pinned. That can leave one cell's modulus a fifth too high. The moduli are Voigt's averages, an upper bound. Neighbours are counted within 0.4 Å of the sum of their covalent radii but not across four-membered rings, and their means are over the atoms. The mean bond length averages each kind of bond's median. The formation energy is from the elements' crystals and molecules, with no correction. The electrons' responses are plain r²SCAN's. The spectrum is of independent electrons on a finer mesh, with the empty bands raised by HSE06's shift. Tauc's line is fitted where α is 100,000 to 400,000 per cm. The index is at 1550 nm, from that spectrum alone. The index leaves out the defects' absorption, below the Tauc gap or under 0.25 eV in r²SCAN. A nearly gapless cell's index can be a fifth from the others'.", "check_against_measurements": {"summary": "Against measurements on chalcogenide films and glasses, this method's mean error, and its root-mean-square error in a change, were: density 3% low and 4% (32 cases, and 1 with no value); Young's modulus 14% low and 20% (32 cases); index 7% high and 11% (18 cases); dielectric constant κ 4% high and 24% (8 cases, and 2 with no value); Tauc gap 22% low and 29% (27 cases). Over amorphous materials of all sorts, they were 1% high and 2% for 50 bond lengths, and 1% high and 13% for 53 coordination numbers. Between like materials the Tauc gap did no better than predicting no change. There were too few cases to judge dielectric constant κ. No formation energy or thermal conductivity was compared.", "properties": {"density": {"bar": "met", "least_change_taken_as_resolved": "10%"}, "Young's modulus": {"bar": "missed, with an error in a change of 20%, against a bar of 13% and 44% for predicting no change", "least_change_taken_as_resolved": "22%"}, "refractive index": {"bar": "missed, with an error in a change of 11%, against a bar of 3.5% and 22% for predicting no change", "least_change_taken_as_resolved": "13%"}, "mean bond length": {"bar": "missed, with an error in a change of 2.7% among films, against a bar of 2% and 22% for predicting no change", "least_change_taken_as_resolved": "4%"}, "mean coordination number": {"bar": "missed, with an error in a change of 13% (15% among films), against a bar of 10% and 69% for predicting no change", "least_change_taken_as_resolved": "17%"}}, "failed": {"Tauc gap, between like materials": "an error in a change of 29%, against a bar of 9% and 24% for predicting no change"}}, "atoms_in_the_cell": {"As": 20, "Sb": 34, "Se": 46}, "density_g_per_cm3": 5.245, "youngs_modulus_gpa": 22.525, "mean_coordination": 2.7, "mean_bond_length_angstrom": 2.626, "formation_energy_ev_per_atom": -0.095, "static_dielectric_constant": 25.881, "refractive_index": 3.656, "tauc_gap_ev": 1.096, "bulk_modulus_gpa": 18.335, "shear_modulus_gpa": 8.695, "electronic_dielectric_constant": 12.169, "hse06_gap_between_levels_at_gamma_ev": 1.151, "failures": [], "structure_from_the_learned_potential": {"cubic_cell_side_angstrom": 14.282, "positions_angstrom": {"As": [[12.991, 5.939, 11.668], [3.939, 7.844, 11.009], [9.92, 5.782, 0.129], [11.3, 0.488, 12.732], [10.691, 2.517, 13.958], [7.971, 11.249, 3.267], [3.512, 1.063, 9.612], [8.931, 14.057, 1.33], [9.583, 14.276, 9.037], [2.23, 11.07, 7.551], [5.225, 5.826, 10.308], [1.115, 6.32, 11.802], [1.049, 2.271, 12.713], [10.111, 4.381, 12.407], [12.359, 7.513, 9.882], [1.838, 7.577, 9.753], [10.242, 6.109, 3.521], [8.527, 2.161, 0.899], [7.205, 13.559, 2.995], [7.468, 6.062, 13.892]], "Sb": [[1.559, 11.652, 2.966], [5.169, 9.576, 9.348], [9.014, 9.056, 8.207], [11.584, 2.066, 3.578], [5.852, 9.976, 4.338], [2.043, 0.819, 5.695], [3.104, 9.057, 0.331], [4.718, 13.161, 8.544], [9.749, 11.249, 5.36], [7.969, 9.605, 1.069], [11.063, 3.524, 8.926], [5.856, 1.455, 10.99], [1.872, 3.894, 10.716], [9.891, 6.491, 6.164], [8.721, 12.78, 13.192], [13.005, 2.638, 1.09], [13.548, 3.976, 5.925], [1.087, 10.243, 9.908], [12.16, 7.361, 13.897], [13.284, 1.501, 11.146], [11.242, 11.698, 10.181], [13.54, 7.67, 3.076], [11.25, 13.64, 2.694], [4.918, 3.192, 7.432], [9.667, 8.682, 12.188], [7.021, 6.555, 5.477], [2.357, 14.221, 11.84], [8.144, 1.27, 7.052], [4.191, 3.56, 3.865], [2.026, 6.089, 2.509], [13.965, 11.236, 14.097], [3.919, 2.235, 0.494], [4.997, 12.933, 1.583], [13.415, 12.887, 6.132]], "Se": [[0.618, 8.827, 13.671], [6.644, 3.937, 5.49], [5.556, 0.394, 13.721], [6.911, 7.599, 8.428], [3.371, 6.441, 0.357], [12.336, 9.503, 11.346], [2.461, 9.2, 2.878], [2.037, 12.195, 0.345], [12.883, 14.271, 0.492], [9.344, 1.393, 10.943], [5.696, 3.682, 1.728], [7.025, 2.996, 8.953], [8.763, 10.539, 10.473], [9.142, 2.881, 3.062], [3.704, 9.194, 7.205], [4.221, 4.144, 11.828], [3.271, 11.257, 10.808], [9.937, 13.775, 5.323], [7.963, 6.549, 2.968], [10.433, 11.012, 13.917], [10.224, 3.946, 6.465], [6.688, 13.338, 10.21], [5.634, 8.812, 1.965], [7.097, 7.97, 12.478], [11.88, 10.926, 7.897], [11.565, 1.098, 8.076], [7.717, 4.167, 12.351], [3.889, 6.101, 4.319], [13.337, 10.921, 2.339], [13.44, 4.492, 8.487], [1.834, 3.516, 2.361], [4.403, 12.088, 4.272], [7.77, 11.115, 7.001], [0.063, 0.256, 4.088], [13.69, 6.537, 5.488], [3.486, 0.617, 2.495], [13.241, 5.672, 1.299], [0.76, 14.135, 7.756], [10.038, 6.88, 10.074], [3.996, 5.488, 8.271], [1.823, 3.342, 6.273], [6.7, 11.292, 13.836], [14.254, 13.372, 10.998], [5.926, 0.128, 6.481], [10.995, 8.348, 3.101], [0.603, 10.663, 5.767]]}}, "structure_relaxed_by_dft": {"cubic_cell_side_angstrom": 14.318, "positions_angstrom": {"As": [[13.024, 5.907, 11.745], [3.932, 7.804, 11.046], [9.923, 5.545, 0.208], [11.184, 0.476, 12.38], [10.596, 2.4, 13.806], [7.927, 11.304, 3.315], [3.56, 1.023, 9.462], [8.91, 14.025, 1.233], [9.779, 0.037, 8.857], [2.231, 10.998, 7.546], [5.193, 5.733, 10.353], [1.132, 6.338, 11.953], [1.068, 2.181, 12.738], [10.092, 4.347, 12.363], [12.519, 7.576, 10.015], [1.825, 7.504, 9.787], [10.24, 6.236, 3.446], [8.387, 2.068, 0.74], [7.262, 13.641, 3.023], [7.487, 5.967, 14.005]], "Sb": [[1.584, 11.724, 3.169], [5.14, 9.504, 9.328], [9.118, 8.995, 8.261], [11.471, 2.115, 3.432], [5.789, 10.142, 4.519], [1.98, 0.771, 5.871], [3.09, 9.178, 0.432], [4.874, 13.214, 8.364], [9.694, 11.329, 5.4], [7.868, 9.586, 1.103], [11.092, 3.773, 8.906], [5.836, 1.492, 10.893], [1.816, 3.936, 10.795], [9.92, 6.767, 6.064], [8.655, 12.685, 13.159], [12.883, 2.504, 0.881], [13.564, 4.061, 5.886], [1.126, 10.169, 9.913], [12.035, 7.202, 14.005], [13.438, 1.363, 11.037], [11.425, 11.669, 10.187], [13.694, 7.696, 2.982], [11.24, 13.686, 2.569], [5.003, 3.188, 7.391], [9.764, 8.8, 12.302], [7.029, 6.744, 5.525], [2.445, 14.287, 11.821], [8.324, 1.327, 6.939], [4.213, 3.579, 3.962], [2.088, 6.126, 2.517], [14.0, 11.187, 0.011], [3.925, 2.261, 0.575], [5.04, 13.03, 1.591], [13.386, 12.826, 6.148]], "Se": [[0.561, 8.761, 13.97], [6.72, 4.108, 5.484], [5.587, 0.409, 13.816], [7.061, 7.459, 8.432], [3.49, 6.559, 0.419], [12.416, 9.565, 11.522], [2.476, 9.254, 3.004], [2.009, 12.21, 0.473], [12.822, 14.226, 0.472], [9.413, 1.39, 10.819], [5.7, 3.737, 1.808], [7.053, 3.03, 8.988], [8.86, 10.581, 10.553], [9.067, 2.906, 2.868], [3.685, 9.079, 7.178], [4.185, 4.088, 11.904], [3.392, 11.21, 10.648], [10.028, 13.877, 5.455], [7.977, 6.802, 2.933], [10.38, 10.976, 14.051], [10.145, 4.23, 6.514], [6.786, 13.45, 10.071], [5.546, 8.99, 2.101], [7.147, 8.018, 12.788], [12.095, 10.773, 7.969], [11.652, 1.36, 7.975], [7.705, 4.288, 12.235], [3.83, 6.116, 4.443], [13.355, 10.955, 2.57], [13.476, 4.659, 8.443], [1.873, 3.554, 2.446], [4.329, 12.24, 4.407], [7.738, 11.087, 7.045], [0.049, 0.247, 4.236], [13.7, 6.615, 5.45], [3.546, 0.652, 2.582], [13.286, 5.607, 1.308], [0.662, 13.982, 7.866], [10.186, 6.961, 10.031], [3.916, 5.379, 8.365], [1.766, 3.319, 6.301], [6.602, 11.289, 13.833], [0.049, 13.251, 11.24], [6.094, 0.225, 6.328], [11.131, 8.402, 2.903], [0.575, 10.578, 5.774]]}}, "run_times": ["melt and quench on a learned NEP in LAMMPS, and an anneal on PET-MAD-S 1.6, 6 runs (100 atoms): 1,085 to 1,165 s each on 4 vCPUs (AMD EPYC).", "r²SCAN+rVV10 relaxation in VASP, 6 runs (100 atoms): 629 to 1,639 s each on 16 vCPUs (AMD EPYC, Intel Xeon).", "r²SCAN response to a field in VASP, 4 runs (100 atoms): 1,336 to 2,463 s each on 16 vCPUs (AMD EPYC).", "r²SCAN+rVV10 force constants in VASP, 4 runs (100 atoms): 361 to 619 s each on 16 vCPUs (AMD EPYC).", "r²SCAN+rVV10 elastic constants in VASP, 6 runs (100 atoms): 469 to 1,811 s each on 16 vCPUs (AMD EPYC, Intel Xeon).", "HSE06 levels in VASP, 4 runs (100 atoms): 139 to 231 s each on 16 vCPUs (AMD EPYC).", "r²SCAN optical spectrum in VASP, 4 runs (100 atoms): 389 to 583 s each on 16 vCPUs (AMD EPYC)."]}